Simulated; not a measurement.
{"formula": "Ba2CuAu3Al4", "space_group": "P-4m2", "property": "relaxed structure and formation energy", "method": {"name": "r²SCAN", "program": "our DFT code", "known_error": "On alloys and other crystals with few anions or none in our tests, it missed measured formation enthalpies by 0.05 eV per atom and volumes by 1.5% on average. Its competing phases and elements may have used any of our builds. Put on one zero, their energies agreed within 0.13 meV per atom in nine of ten, but about one magnetic run in fifty ended in another state."}, "notes": ["A learned potential took the relaxation's first steps, and DFT finished it. No distortion of lower symmetry was looked for, except any that an order of spins or orbitals brings, so the crystal may be unstable against one.", "The values with spin–orbit coupling rest on a further run, with no atom moved. All the others leave it out. In our tests on six compounds, our DFT code and VASP differed by 0.01 eV per atom on average in the coupling's effect on the formation energy.", "The hull is built from a list of measured and predicted phases of these elements, in the same method. Most of those were relaxed by a learned potential and then loosely by DFT, which in a few left the potential's cell as it was.", "In our tests the cohesive energies of 22 transition metals missed by 0.4 eV per atom on average, and a compound carries its elements' errors in proportion.", "The states at the Fermi level are averaged over about 0.1 eV.", "A label such as Au1 counts that element's sites, in the structure's order.", "The formation energy is relative to bcc Ba, fcc Cu, fcc Au and fcc Al.", "Our list of phases has no other structure of this formula, so none was compared."], "structure": {"cell": {"a": 4.607, "c": 10.498}, "sites": [["Ba", "2g", 0, 0.5, 0.246], ["Cu", "1a", 0, 0, 0], ["Au", "1b", 0.5, 0.5, 0], ["Au", "2g", 0, 0.5, 0.6268], ["Al", "1c", 0.5, 0.5, 0.5], ["Al", "1d", 0, 0, 0.5], ["Al", "2g", 0, 0.5, 0.8868]], "relaxed_in": "r²SCAN", "before_relaxation": {"source": "a calculated one from the Alexandria database", "space_group": "P-4m2", "cell": {"a": 4.618, "c": 10.695}, "sites": [["Ba", "2g", 0, 0.5, 0.2468], ["Cu", "1a", 0, 0, 0], ["Au", "1b", 0.5, 0.5, 0], ["Au", "2g", 0, 0.5, 0.627], ["Al", "1c", 0.5, 0.5, 0.5], ["Al", "1d", 0, 0, 0.5], ["Al", "2g", 0, 0.5, 0.8845]]}}, "values": {"formation_energy_eV_per_atom": -0.527, "energy_above_hull_meV_per_atom": 77, "cohesive_energy_eV_per_atom": 3.79, "band_gap_eV": 0.0, "states_at_fermi_level_per_eV_per_atom": 0.61, "unenhanced_sommerfeld_coefficient_mJ_per_K2_per_mol_of_atoms": 1.44, "density_g_per_cm3": 7.73, "volume_Å3_per_atom": 22.28, "magnetic_order": "none", "formation_energy_with_spin_orbit_eV_per_atom": -0.55, "band_gap_with_spin_orbit_eV": 0.0, "states_at_fermi_level_with_spin_orbit_per_eV_per_atom": 0.59, "dimensions_of_bonding": 3, "is_polar": false, "nearest_neighbours_Å": {"Au–Al": 2.59, "Cu–Al": 2.59, "Ba–Cu": 3.46}, "neighbours": {"Ba": "2 Cu at 3.46 Å, 6 Au (2 at 3.46 and 4 at 3.52 Å) and 9 Al (4 at 3.52, 4 at 3.54 and 1 at 3.77 Å)", "Cu": "4 Al at 2.59 Å, 4 Au at 3.26 Å and 4 Ba at 3.46 Å", "Au1": "4 Al at 2.59 Å, 4 Cu at 3.26 Å and 4 Ba at 3.46 Å", "Au2": "5 Al (4 at 2.66 and 1 at 2.73 Å) and 4 Ba at 3.52 Å", "Al1 and Al2": "4 Au at 2.66 Å, 4 Al at 3.26 Å and 4 Ba at 3.52 Å", "Al3": "2 Cu at 2.59 Å, 3 Au (2 at 2.59 and 1 at 2.73 Å) and 5 Ba (4 at 3.54 and 1 at 3.77 Å)"}, "lowest_mixture_of_other_formulas": [{"formula": "BaAu2Al2", "space_group": "C2/c", "share_of_atoms": 0.632, "formation_energy_eV_per_atom": -0.689, "structure_is_by_analogy": true}, {"formula": "BaCu2Al3", "space_group": "Cmcm", "share_of_atoms": 0.158, "formation_energy_eV_per_atom": -0.336, "structure_is_from": "OQMD"}, {"formula": "BaAuAl", "space_group": "P2_13", "share_of_atoms": 0.142, "formation_energy_eV_per_atom": -0.702, "structure_is_from": "OQMD"}, {"formula": "Cu9Al4", "space_group": "P-43m", "share_of_atoms": 0.068, "formation_energy_eV_per_atom": -0.23, "structure_is_from": "the Materials Project"}], "energy_above_that_mixture_meV_per_atom": 77}, "notes_on_the_results": {"notes": ["No lower state came from starting with parallel spins."]}, "run_times": {"relaxation_and_ground_state": ["The learned potential PET-MAD, first guess at the structure, which DFT may not use (10 atoms): 17 s on 4 vCPUs (AMD EPYC).", "Our DFT code, r²SCAN single point, 5 runs (10 atoms): from 16 s (144 k-points, light settings) to 56 s (75 k-points, spin-polarised) on 4 vCPUs (AMD EPYC), summing to 2.6 min.", "Our DFT code, r²SCAN relaxation, 2 runs (10 atoms): 11 s (192 k-points, 6 steps) and 18 s (384 k-points, 5 steps) on 16 vCPUs (AMD EPYC).", "Our DFT code, r²SCAN single point with band energies (10 atoms, 196 k-points, bands at 121 k-points): 16 s on 16 vCPUs (AMD EPYC).", "Our DFT code, r²SCAN single point with density of states (10 atoms, 147 k-points, 1,176-point k-mesh for the density of states): 12 s on 16 vCPUs (AMD EPYC).", "Our DFT code, r²SCAN+SOC single point with density of states (10 atoms, 147 k-points, 1,176-point k-mesh for the density of states): 36 s on 16 vCPUs (AMD EPYC).", "Together these used 36 vCPU-minutes."]}}